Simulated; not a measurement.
{"formula": "TiCoSn", "space_group": "Pnma", "property": "magnetic moments under pressure", "method": {"name": "r²SCAN, from cells of slightly less and more volume with the shape and atoms relaxed, at 0 K", "program": "dft", "known_error": "In our tests of r²SCAN on three strongly magnetic metals, the net moment's fall with pressure was within 12% of the measured one in two of them, but three times too small in YFe₂, and in 29 crystals whose d ln m/d ln V was 1 or more, another meta-GGA found no magnetic order in half, and typically differed by a factor of two in the rest."}, "notes": ["The values leave out spin–orbit coupling.", "The remaining notes are on the crystal's structure and ground state.", "r²SCAN puts the magnetic metals Cr, Fe and Co too low in energy beside many of their compounds, so one that has been made can seem unstable, most of all where that element is among its competing phases.", "r²SCAN can give a metal moments that are too large, or that the real one lacks, and can choose the wrong order."], "caution": "The crystal's structure or ground state is in some doubt; see the notes after the results.", "values": {"log_moment_slope_with_log_volume": 1.48, "hydrostatic_bulk_modulus_GPa": 106}, "structure": {"cell": {"a": 6.384, "b": 4.248, "c": 7.348}, "sites": [["Ti", "4c", 0.0001, 0.25, 0.2499], ["Co", "4c", 0.1372, 0.25, 0.5721], ["Sn", "4c", 0.233, 0.25, 0.9121]], "relaxed_in": "r²SCAN", "starting_structure": "a guess, made by putting other elements into a known structure and scaling its cell"}, "ground_state": {"method": "r²SCAN", "program": "dft", "energy_above_hull_meV_per_atom": 122, "magnetic_order": "antiferromagnetic"}, "notes_on_the_results": {"notes": ["With 2% less and more volume (steps of 0.02 in ln V), and the shape and atoms relaxed, in the same magnetic order, the pressure changes by +2.21 and −2.05 GPa, which is a bulk modulus of 106 GPa. Each 1% of volume changes a by 0.69%, b by 0.18% and c by 0.13%.", "The integral of the spin density's size, which is 0.57 μB per atom, changes by −2.94% when squeezed and by +2.96% when stretched, so d ln m/d ln V is 1.48.", "The remaining notes are on the crystal's structure and ground state.", "The crystal's relaxation moved far from the starting structure.", "Another structure of this formula, one from the Materials Project in space group F-43m, lies 33 meV per atom below the crystal."]}, "run_times": {"this_property": ["r²SCAN relaxation in a fixed cell, 6 runs (12 atoms, 432 k-points, spin-polarised): from 22 s (2 steps) to 3.7 min (5 steps) on 16 vCPUs, summing to 12 min."]}}